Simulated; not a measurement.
{"formula": "Rb2LiCu3F12", "space_group": "R-3m", "property": "band gap", "method": {"name": "HSE06, without phonons or spin–orbit coupling", "program": "dft", "known_error": "In our tests on 44 magnetic insulators of 3d metals, HSE06 missed the measured gap, mostly an edge of absorption, by 0.7 eV on average, and was usually too wide."}, "notes": ["Whether the gap is direct is judged in the zone of the magnetic cell, which is twice as large as the crystal's primitive cell and folds its bands.", "Excitations within a partly filled d shell can absorb light far below this gap.", "The remaining notes are on the crystal's structure and ground state.", "r²SCAN can choose the wrong magnetic order, or give one to a crystal that really has none."], "caution": "The crystal's structure or ground state is in some doubt; see the notes after the results.", "values": {"band_gap_eV": 2.99, "gap_type": "indirect", "least_direct_gap_eV": 3.04}, "structure": {"cell": {"a": 7.1, "c": 17.269}, "sites": [["Rb", "6c", 0, 0, 0.3681], ["Li", "3a", 0, 0, 0], ["Cu", "9d", 0.5, 0, 0.5], ["F", "18h", 0.1304, 0.8696, 0.1862], ["F", "18h", 0.1384, 0.8616, 0.9381]], "relaxed_in": "r²SCAN", "starting_structure": "a calculated one from the Alexandria database"}, "ground_state": {"method": "r²SCAN", "program": "dft", "energy_above_hull_meV_per_atom": 4, "band_gap_eV": 0.98, "magnetic_order": "antiferromagnetic"}, "notes_on_the_results": {"notes": ["The remaining notes are on the crystal's structure and ground state.", "In rougher runs, whose k-points may differ, another magnetic order lies only 0.6 meV per Cu above the one that is given, and has a gap in r²SCAN that is about 0.4 eV narrower.", "A non-collinear magnetic order, of which none was calculated, is likely to be lower.", "In its magnetic order, a distortion shifts atoms by up to 0.05 Å, which is averaged out in the structure that is given."]}, "run_times": {"this_property": ["HSE06 single point with band energies (36 atoms, 15 k-points, bands at 6 k-points, spin-polarised): 6.0 min on 16 vCPUs (Intel Xeon)."]}}